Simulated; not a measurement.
{"formula": "CaCu4Zn4", "space_group": "I4/m", "property": "optical response and colour of a metal", "method": {"name": "r²SCAN", "program": "dft", "known_error": "In our tests on 21 metals, its reflectance near 633 nm missed the measured one by 4 percentage points in the median, but by 19 to 28 in copper, TiN and AuAl₂, and in an earlier test by 38 in VN."}, "notes": ["The spectrum is that of independent particles, without local fields or spin–orbit coupling. The free electrons' damping isn't calculated, but taken as 0.1 eV. The transitions between bands are smeared by 0.1 eV, and their lifetimes, which would smooth peaks and dips, are left out.", "A reflectance is a flat surface's at normal incidence, and the colour is that of its mirror reflection in daylight. They and ε are means over polarisations. The film is free-standing and has that mean ε, and the sunlight is AM1.5G. The sphere is far smaller than the wavelength, and a value for a range is a mean over photon energy. The dip is the lowest clear local minimum from 390 to 750 nm, and its place is only rough.", "r²SCAN puts the filled d bands of Cu too high, so any transitions from them begin too low, in a true metal by some tenths of an eV.", "The lowest plasmon is taken as the first energy at which ε₁ rises through zero with an ε₂ under 2, or under 5 if that zero is sharp. The strongest peak of energy loss can lie far higher. Over 8 eV ε₁ often grazes zero, so the plasmon can be many eV wide, and another zero could have counted. Its energy hasn't been tested against measurement."], "structure": {"cell": {"a": 8.247, "c": 4.299}, "sites": [["Ca", "2a", 0, 0, 0], ["Cu", "8h", 0.0957, 0.3948, 0], ["Zn", "8h", 0.2199, 0.6686, 0]], "relaxed_in": "r²SCAN", "starting_structure": "a calculated one from the Alexandria database"}, "values": {"unscreened_plasma_energy_of_free_electrons_eV": 5.95, "least_unscreened_plasma_energy_over_polarisations_eV": 5.42, "polarisation_of_plasmon_and_onset": "along c", "lowest_plasmon_eV": 11.24, "interband_onset_eV": null, "reflectance_percent": {"450 nm": 57, "550 nm": 74, "633 nm": 79, "650 nm": 80}, "permittivity_at_633_nm": {"ε1": -15, "ε2": 9.6}, "dip_in_reflectance": {"wavelength_nm": 410, "reflectance_percent": 42}, "interband_ε2": {"0.5 eV": 78, "0.75 eV": 53, "1 eV": 38, "1.25 eV": 25, "1.5 eV": 17, "2 eV": 8.6, "3 eV": 6.1, "5 eV": 5.0}, "plasmonic_quality_−ε1/ε2_at_633_nm": 1.6, "colour_CIELAB": {"L*": 89, "a*": -1, "b*": 15, "C*": 15}, "sunlight_absorbed_by_an_opaque_piece_percent": 24, "daylight_through_a_10_nm_film_percent": 41, "width_of_hyperbolic_range_eV": 0.0, "absorption_of_a_small_sphere_in_water_um2_per_um3": {"400 to 700 nm": 30, "700 to 1350 nm": 2.5}, "mean_interband_ε2_from_800_to_2500_nm": 38}, "ground_state": {"method": "r²SCAN", "program": "dft", "energy_above_hull_meV_per_atom": 81, "magnetic_order": "none"}, "notes_on_the_results": {"notes": ["The free electrons' plasma energy is 5.95 eV (5.4 across c and 6.9 along c). The plasmon is given for light polarised along c, where the crystal conducts best. That polarisation's ε₁ first rises through zero at 3.04 eV, but with an ε₂ of 7.0 that is too damped to count as a plasmon. The lowest zero that is sharp, or has little loss, is the plasmon at 11.24 eV.", "Up to 8 eV, the mean ε₂ of the transitions between bands has a local peak of 7.9 at 3.4 eV. For light polarised along c, the ε₂ of the transitions between bands is already over 1 at 0.3 eV, the lowest energy that is looked at, so no onset is given. A clear window, in which it stays under 1 just above the plasmon, is looked for only where the plasmon lies under 5 eV.", "At 633 nm, depending on the polarisation, it reflects 77% across c and 84% along c, a contrast of 7 points.", "Between 0.5 and 5 eV, a small sphere of it in water absorbs with its most prominent peak at 2.85 eV, where its cross-section for each volume is 55 μm² per μm³ and ε is −4.2 + 5.3i for the polarisation that absorbs most. By 5 eV that cross-section has risen further, to 107. The sphere's plasmon needs ε₁ near −3.5 and a small ε₂.", "From 3.04 eV to 3.25 eV, ε₁ is negative for one polarisation and positive for another. But to count as hyperbolic it has to be larger in size than ε₂ in both, and no such range is 0.05 eV wide. Within that stretch it comes nearest at 3.16 eV, where ε is −2.6 + 7.0i across c and 0.39 + 8.6i along c."]}, "run_times": {"this_property": ["r²SCAN single point with independent-particle optics (9 atoms, 500 k-points, 250-point k-mesh for the optics, 119 bands, k·p interpolation between the k-points): 1.9 min on 4 vCPUs (Intel Xeon)."]}}